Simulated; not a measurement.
{"formula": "La3SbN", "space_group": "P6_3/mmc", "property": "optical response and colour of a metal", "method": {"name": "r²SCAN+rVV10", "program": "dft", "known_error": "In our tests on 21 metals, its reflectance near 633 nm missed the measured one by 4 percentage points in the median, but by 19 to 28 in copper, TiN and AuAl₂, and in an earlier test by 38 in VN."}, "notes": ["The spectrum is that of independent particles, without local fields or spin–orbit coupling. The free electrons' damping isn't calculated, but taken as 0.1 eV. The transitions between bands are smeared by 0.1 eV, and their lifetimes, which would smooth peaks and dips, are left out.", "A reflectance is a flat surface's at normal incidence, and the colour is that of its mirror reflection in daylight. They and ε are means over polarisations. The film is free-standing and has that mean ε, and the sunlight is AM1.5G. The sphere is far smaller than the wavelength, and a value for a range is a mean over photon energy. The dip is the lowest clear local minimum from 390 to 750 nm, and its place is only rough.", "These are the figures of the magnetic order that is given, and can change much with that order. The plasma energy and colour can be far off if the moments are false. r²SCAN+rVV10 misplaces the f levels of La, so the transitions from or to them are unreliable.", "The lowest plasmon is taken as the first energy at which ε₁ rises through zero with an ε₂ under 2, or under 5 if that zero is sharp. The strongest peak of energy loss can lie far higher. Over 8 eV ε₁ often grazes zero, so the plasmon can be many eV wide, and another zero could have counted. Its energy hasn't been tested against measurement."], "caution": "The crystal's structure or ground state is in some doubt; see the notes after the results.", "values": {"unscreened_plasma_energy_of_free_electrons_eV": 3.02, "least_unscreened_plasma_energy_over_polarisations_eV": 2.94, "polarisation_of_plasmon_and_onset": "none, as they are those of the mean ε", "lowest_plasmon_eV": 12.47, "interband_onset_eV": null, "reflectance_percent": {"450 nm": 32, "550 nm": 27, "633 nm": 33, "650 nm": 34}, "permittivity_at_633_nm": {"ε1": 0.98, "ε2": 6.8}, "dip_in_reflectance": {"wavelength_nm": 550, "reflectance_percent": 27}, "interband_ε2": {"0.5 eV": 50, "0.75 eV": 38, "1 eV": 25, "1.25 eV": 16, "1.5 eV": 9.7, "2 eV": 6.5, "3 eV": 8.6, "5 eV": 10}, "colour_CIELAB": {"L*": 60, "a*": 7, "b*": -5, "C*": 8}, "sunlight_absorbed_by_an_opaque_piece_percent": 53, "daylight_through_a_10_nm_film_percent": 54, "width_of_hyperbolic_range_eV": 0.0, "absorption_of_a_small_sphere_in_water_um2_per_um3": {"400 to 700 nm": 17, "700 to 1350 nm": 11}, "mean_interband_ε2_from_800_to_2500_nm": 27}, "structure": {"cell": {"a": 7.067, "c": 5.951}, "sites": [["La", "6h", 0.8347, 0.6694, 0.25], ["Sb", "2c", "1/3", "2/3", 0.25], ["N", "2a", 0, 0, 0]], "relaxed_in": "r²SCAN+rVV10", "starting_structure": "a calculated one from the Alexandria database"}, "ground_state": {"method": "r²SCAN+rVV10", "program": "dft", "energy_above_hull_meV_per_atom": 20, "magnetic_order": "ferromagnetic", "kind_of_order_is_decided_in_this_method": false}, "notes_on_the_results": {"notes": ["The free electrons' plasma energy is 3.02 eV (2.9 across c and 3.2 along c). The mean ε₁ first rises through zero at 1.86 eV, but with an ε₂ of 7.3 that is too damped to count as a plasmon. The lowest zero that is sharp, or has little loss, is the plasmon at 12.47 eV.", "Up to 8 eV, the mean ε₂ of the transitions between bands has a local peak of 12 at 4.6 eV. It is already over 1 at 0.3 eV, the lowest energy that is looked at, so no onset is given. A clear window, in which it stays under 1 just above the plasmon, is looked for only where the plasmon lies under 5 eV.", "At 633 nm, by axis, ε is 1.7 + 6.1i across c and −0.48 + 8.3i along c. Depending on the polarisation, it reflects 29% across c and 40% along c, a contrast of 11 points.", "Between 0.5 and 5 eV, a small sphere of it in water absorbs with its most prominent peak at 1.81 eV, where its cross-section for each volume is 23 μm² per μm³ and ε is −0.90 + 6.7i for the polarisation that absorbs most. By 5 eV that cross-section has risen further, to 49. The sphere's plasmon needs ε₁ near −3.5 and a small ε₂.", "From 4.52 eV to 4.80 eV, ε₁ is negative for one polarisation and positive for another, and that is the widest of several such stretches. But to count as hyperbolic it has to be larger in size than ε₂ in both, and no such range is 0.05 eV wide. Within that stretch it comes nearest at 4.73 eV, where ε is 0.97 + 13i across c and −0.76 + 10i along c.", "The remaining notes are on the crystal's structure and ground state.", "The magnetic order is undecided, since a rougher run with opposed spins, which are slight within the atomic spheres, ended near or below parallel spins and wasn't followed up. DFT often gives a metal weak moments that the real one lacks, so this one's may not be real."]}, "run_times": {"this_property": ["r²SCAN+rVV10 single point with independent-particle optics (10 atoms, 441 k-points, 144 empty bands, k·p interpolation between the k-points, spin-polarised): 34 min on 16 vCPUs (AMD EPYC)."]}}